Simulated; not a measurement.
{"formula": "BaBi5", "space_group": "Immm", "property": "Bader charges", "method": {"name": "r²SCAN+rVV10, with Bader's analysis of the density", "program": "our DFT code", "known_error": "In our tests on over 100 crystals, our DFT code's and VASP's mean charges of an element differed by 0.01 e in the median, and by about 0.3 e at most, in perchlorates, where our DFT code's match a calculation with all the electrons."}, "notes": ["Sites are numbered by element in the order of the structure's list, and are given only where an element's atoms differ by 0.05 e or more.", "A Bader charge is not an oxidation state: in a salt it's usually smaller, and in an alloy it also counts how the atoms share the space.", "Our own script averages the atoms' charges, and gives any maximum of the density on a bond between two like atoms of a non-metal or metalloid to those atoms.", "Electrons between the atoms, as in an electride, count as an atom's unless the density has a maximum there.", "The values leave out spin–orbit coupling."], "caution": "The crystal's structure or ground state is in some doubt; see the notes after the results.", "values": {"mean_charges_e": {"Ba": 1.23, "Bi": -0.25}, "charges_of_unlike_sites_e": {"Bi1": -0.33, "Bi2": -0.22}, "mean_basin_volumes_Å3": {"Ba": 28.8, "Bi": 35.4}}, "structure": {"cell": {"a": 5.062, "b": 7.119, "c": 11.428}, "sites": [["Ba", "2a", 0, 0, 0], ["Bi", "2d", 0.5, 0, 0.5], ["Bi", "8l", 0, 0.2143, 0.3348]], "relaxed_in": "r²SCAN+rVV10", "starting_structure": "a calculated one from the Alexandria database"}, "ground_state": {"method": "r²SCAN+rVV10", "program": "our DFT code", "energy_above_hull_meV_per_atom": 58, "magnetic_order": "none"}, "notes_on_the_results": {"notes": ["The remaining notes are on the crystal's structure and ground state.", "Learned potentials relaxed some other structures of this formula and put them higher, and DFT didn't calculate them, so one may still be lower."]}, "run_times": {"this_property": ["Our DFT code, r²SCAN+rVV10 single point with Bader charges (6 atoms, 480 k-points): 22 s on 4 vCPUs (AMD EPYC)."]}}